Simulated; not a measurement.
{"formula": "Mg5Al2Sn", "space_group": "I4/mcm", "property": "Bader charges", "method": {"name": "r²SCAN, with Bader's analysis of the density", "program": "our DFT code", "known_error": "In our tests on over 100 crystals, our DFT code's and VASP's mean charges of an element differed by 0.01 e in the median, and by about 0.3 e at most, in perchlorates, where our DFT code's match a calculation with all the electrons."}, "notes": ["A Bader charge is not an oxidation state: in a salt it's usually smaller, and in an alloy it also counts how the atoms share the space.", "Our own script averages the atoms' charges, and gives any maximum of the density on a bond between two like atoms of a non-metal or metalloid to those atoms.", "Electrons between the atoms, as in an electride, count as an atom's unless the density has a maximum there.", "The values leave out spin–orbit coupling."], "structure": {"cell": {"a": 7.1, "c": 13.958}, "sites": [["Mg", "4c", 0, 0, 0], ["Mg", "16l", 0.1633, 0.6633, 0.1479], ["Al", "8h", 0.3698, 0.8698, 0], ["Sn", "4a", 0, 0, 0.25]], "relaxed_in": "r²SCAN", "starting_structure": "a calculated one from the Alexandria database"}, "values": {"mean_charges_e": {"Mg": 1.42, "Al": -2.17, "Sn": -2.75}, "mean_basin_volumes_Å3": {"Mg": 8.7, "Al": 39.4, "Sn": 53.8}}, "ground_state": {"method": "r²SCAN", "program": "our DFT code", "energy_above_hull_meV_per_atom": 124, "magnetic_order": "none"}, "run_times": {"this_property": ["Our DFT code, r²SCAN single point with Bader charges (16 atoms, 245 k-points): 55 s on 4 vCPUs (Intel Xeon)."]}}